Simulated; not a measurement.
{"formula": "C7H14AgF3O3S4Si", "space_group": "P2_1", "property": "orbital make-up of the electronic states", "method": {"name": "r²SCAN+rVV10, with Löwdin's projections of the states", "program": "our DFT code", "known_error": "In our tests on 61 crystals, our DFT code and VASP agreed within 0.05 eV on a centre and 1 point on a share nine times in ten, but another choice of orbitals often changes a share by 10 to 60% of itself, and typically moves a centre by 0.1 eV, or by 0.3 for an early metal's d and 0.7 for a metal's p."}, "notes": ["Our DFT code projects the states on free atoms' orbitals, made orthogonal by Löwdin's method, and our own script averages over energy, so counts and shares are approximate.", "A shell's centre is the mean energy of the middle 80% of its filled states, over all its element's atoms, and its marks are the means around their 10% and 90% points. Its count includes its share of the bonds, so a formally empty shell has one too.", "Energies are from the valence-band top, and states are counted down to −12 eV. A shell may have gaps between its marks, so its centre is a mean and needn't be a level. Weight in a distant band can pull a mark far out, and the centre too.", "The shares of the highest filled and the lowest empty state are means over any states that are degenerate with them. Those within 0.3 eV can differ, since a flatter band nearby can outweigh that state.", "The remaining notes are on the crystal's structure and ground state.", "r²SCAN+rVV10 puts Cu's and Ag's filled d levels too high, so such a compound's gap is typically 0.6 to 1.1 eV too narrow, and can close."], "caution": "Some of these results are doubtful; see the notes after them.", "values": {"filled_shells": {"Ag 4d": {"electrons_per_atom": 9.9, "centre_eV": -2.56, "lower_mark_eV": -3.9, "upper_mark_eV": -1.3}, "H 1s": {"electrons_per_atom": 0.6, "centre_eV": -5.38, "lower_mark_eV": -8.8, "upper_mark_eV": -3.2}, "Si 3p": {"electrons_per_atom": 1.5, "centre_eV": -3.45, "lower_mark_eV": -6.8, "upper_mark_eV": -2.4}, "C 2p": {"electrons_per_atom": 3.1, "centre_eV": -5.23, "lower_mark_eV": -9.0, "upper_mark_eV": -2.5}, "O 2p": {"electrons_per_atom": 4.8, "centre_eV": -4.19, "lower_mark_eV": -7.7, "upper_mark_eV": -1.9}, "S 3p": {"electrons_per_atom": 3.3, "centre_eV": -3.99, "lower_mark_eV": -7.9, "upper_mark_eV": -0.7}, "F 2p": {"electrons_per_atom": 5.1, "centre_eV": -7.2, "lower_mark_eV": -10.6, "upper_mark_eV": -5.3}}, "shares_within_0.3_eV_of_the_valence_band_top_percent": {"S 3p": 59, "Ag 4d": 30, "O 2p": 3, "H 1s": 1, "C 2p": 1, "the rest": 6}, "shares_within_0.3_eV_of_the_conduction_band_bottom_percent": {"S 3p": 37, "C 2p": 13, "H 1s": 3, "Si 3p": 1, "O 2p": 1, "Ag 4d": 1, "the rest": 45}, "shares_of_the_highest_filled_state_percent": {"S 3p": 57, "Ag 4d": 31, "O 2p": 3, "H 1s": 1, "C 2p": 1, "the rest": 6}, "shares_of_the_lowest_empty_state_percent": {"S 3p": 40, "C 2p": 11, "H 1s": 3, "Si 3p": 2, "O 2p": 1, "Ag 4d": 1, "the rest": 42}}, "structure": {"cell": {"a": 6.582, "b": 8.467, "c": 13.326, "beta": 92.42}, "sites": [["Ag", "2a", 0.2177, -0.0059, 0.0885], ["H", "2a", 0.0151, 0.8913, 0.5428], ["H", "2a", 0.0192, 0.6243, 0.2747], ["H", "2a", 0.0944, 0.2225, 0.515], ["H", "2a", 0.0987, 0.5012, 0.1087], ["H", "2a", 0.1615, 0.4125, 0.5603], ["H", "2a", 0.1587, 0.1135, 0.322], ["H", "2a", 0.2693, 0.5823, 0.0217], ["H", "2a", 0.2817, 0.1341, 0.8705], ["H", "2a", 0.345, 0.5846, 0.4426], ["H", "2a", 0.3499, 0.3143, 0.9318], ["H", "2a", 0.3412, 0.0898, 0.4218], ["H", "2a", 0.3964, 0.0269, 0.3004], ["H", "2a", 0.5154, 0.7067, 0.3786], ["H", "2a", 0.4509, 0.7541, 0.5024], ["Si", "2a", 0.1783, 0.8346, 0.3832], ["C", "2a", 0.0357, 0.3407, 0.5295], ["C", "2a", 0.073, 0.7442, 0.2597], ["C", "2a", 0.1546, 0.6099, 0.0758], ["C", "2a", 0.2249, 0.2476, 0.8957], ["C", "2a", 0.275, 0.8171, 0.7479], ["C", "2a", 0.2753, 0.0344, 0.3539], ["C", "2a", 0.3916, 0.7068, 0.4307], ["O", "2a", 0.3411, 0.3168, 0.1944], ["O", "2a", 0.4099, 0.8972, 0.9275], ["O", "2a", 0.4372, 0.6197, 0.8788], ["S", "2a", 0.0456, 0.2139, 0.994], ["S", "2a", 0.1332, 0.3649, 0.7904], ["S", "2a", 0.2785, 0.7263, 0.1739], ["S", "2a", 0.4679, 0.7848, 0.851], ["F", "2a", 0.0865, 0.8087, 0.781], ["F", "2a", 0.2987, 0.9613, 0.7075], ["F", "2a", 0.2919, 0.7104, 0.6749]], "relaxed_in": "r²SCAN+rVV10", "starting_structure": "a measured one from the Crystallography Open Database"}, "ground_state": {"method": "r²SCAN+rVV10", "program": "our DFT code", "energy_above_hull_meV_per_atom": 321, "magnetic_order": "none"}, "notes_on_the_results": {"notes": ["What a shell has below the lowest energy that is counted, as in the 2s bands of N, O and F, is left out, so its count can be short. That limit may run through a band here, so the marks and centres of F 2p may depend on it.", "The rest of the states lies in shells that aren't named, such as most elements' outer s, or in no orbital, as between the atoms. At the conduction-band bottom it is so large that the named shells are a poor description. Most metals' empty p shells aren't projected on, so their neighbours' counts and shares take in part of that weight.", "The remaining notes are on the crystal's structure and ground state.", "Its volume ends 7% smaller than in the measured structure from which it began. The calculation leaves out thermal and zero-point expansion."]}, "run_times": {"this_property": ["Our DFT code, r²SCAN+rVV10 single point with density of states (66 atoms, 36 k-points, 315-point k-mesh for the density of states): 5.6 min on 16 vCPUs (AMD EPYC)."]}}